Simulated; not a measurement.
{"series": "Crystals of M(C9H22N3Si)(Me)2 (C9H22N3Si is [CH2-][Si](C)(C)C1N(C)CN(C)CN1C; Me is [CH3-])", "what_changes": "the metal M, or the crystal's form", "about": "These values are gathered from the members' own records, and the series may have further members that aren't given here. A pair of members is compared in the methods that have both. The methods disagree on it if two put it in opposite orders, each by more than any stated margin, and it's otherwise too close to tell if one is within that margin. Signs are counted likewise. A percentage is null where the mean size is within the margin. Agreement between methods doesn't show that they're right.", "quantities": [{"quantity": "the static energy of sublimation, in kJ/mol", "methods_and_checks": ["Plane-wave PAW DFT in VASP 6.6.1, at 520 eV, without spin–orbit coupling. rev-vdW-DF2 relaxed the crystal, with its cell and in its starting symmetry unless a mode at Γ proved clearly unstable, and the free molecule. r²SCAN-D4, r²SCAN+rVV10 and, in all but the dearest crystals, PBE0-D4 are single points on those structures. The compound is taken to stay this crystal and to evaporate whole: melting, other crystal forms, the loss of a ligand and decomposition weren't calculated, so a value doesn't show that it can be sublimed. In a check against measurements, rev-vdW-DF2 met our marks for enthalpies and temperatures, but missed our mark for changes between like compounds. They're mostly halides, carbonyls, cyclopentadienyls and β-diketonates, with no amide or alkoxide. Some vibrations, single points and gases' shapes were redone after its first scores. On 69 measured crystals the enthalpy's mean error was 13% in rev-vdW-DF2, 13% in r²SCAN-D4, 19% in r²SCAN+rVV10 and 11% in PBE0-D4, with biases of +8%, +3%, +17% and +3%. Part of that is the measurements', as two of one compound differ by 13% on average, in the 39 that have several. In rev-vdW-DF2 the change between 92 like pairs was off by 14 kJ/mol (81% of its mean size), with the right sign in 40 of the 53 changes of 10 kJ/mol or more. On 29, the kelvins at which a measured pressure is reached were off by 8%, 12%, 8% and 12%, in that order of methods, and the pressures by a mean 1.0, 1.6, 1.0 and 1.7 powers of ten. For the 16 metal-organics, hypothetical packings included, log10 of the calculated pressure over the measured one averaged +1.2, +1.9, +0.1 and +2.4, and 9 M(acac)3's entropies of sublimation were 12 to 20% too high, which r²SCAN+rVV10's high enthalpies offset. Hypothetical packings were off by 24% in 25 enthalpies and 15% in 6 temperatures, in rev-vdW-DF2. The worst temperature, ZrBr4's, was off by -44%."], "members": [{"member": "Al(C9H22N3Si)(Me)2 in P2_1/c, COD 7002375", "rev-vdW-DF2": 113.9, "r²SCAN-D4": 103.9, "r²SCAN+rVV10": 117.4, "PBE0-D4": 97.4}, {"member": "Ga(C9H22N3Si)(Me)2 in P2_1/c, COD 7002376", "rev-vdW-DF2": 111.4, "r²SCAN-D4": 104.7, "r²SCAN+rVV10": 116.6, "PBE0-D4": 100.0}], "agreement": {"margin": 2.0, "all methods": {"on_each_member's_sign": {"agree": 2, "disagree": 0}, "on_each_pair's_order": {"agree": 0, "disagree": 1}}, "r²SCAN-D4 against rev-vdW-DF2": {"on_each_member's_sign": {"agree": 2, "disagree": 0}, "on_each_pair's_order": {"agree": 0, "disagree": 0, "too_close_to_tell": 1}, "mean_difference": -8.35, "mean_absolute_difference_as_percent_of_the_mean_size": 7.4, "mean_absolute_difference_in_changes_between_members_as_percent_of_their_mean_size": 132.0}, "r²SCAN+rVV10 against rev-vdW-DF2": {"on_each_member's_sign": {"agree": 2, "disagree": 0}, "on_each_pair's_order": {"agree": 0, "disagree": 0, "too_close_to_tell": 1}, "mean_difference": 4.35, "mean_absolute_difference_as_percent_of_the_mean_size": 3.9, "mean_absolute_difference_in_changes_between_members_as_percent_of_their_mean_size": 68.0}, "PBE0-D4 against rev-vdW-DF2": {"on_each_member's_sign": {"agree": 2, "disagree": 0}, "on_each_pair's_order": {"agree": 0, "disagree": 1}, "mean_difference": -14.0, "mean_absolute_difference_as_percent_of_the_mean_size": 12.4, "mean_absolute_difference_in_changes_between_members_as_percent_of_their_mean_size": 204.0}}}]}